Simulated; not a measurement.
{"step": "(CH3)3CN* → CH3C(CH2)(CH3)N* + H*", "face": "tetragonal WSi₂(112)", "about": "Part of a network of reactions for the thermal atomic layer deposition of WSi2 on itself. The slab was cut from the crystal at rev-vdW-DF2's lattice (a = 3.226, c = 7.858 Å), and is 8.4 Å thick, with its lowest 57% of atoms held and Si outermost. In rev-vdW-DF2 it had the lowest surface energy of 19 endings of 9 low-index faces that aren't polar, each in its smallest cell, at chemical potentials midway between those of the film's equilibria with its two neighbouring solids. In rev-vdW-DF2's tests of this slab with Cl, CO and an adatom, a finer k-mesh than the energies' moved an energy of adsorption by up to 0.005 eV (0.3%), a wider cell (where the site was the same) by 0.04 eV (2.4%), and more held layers by 0.09 eV (5.5%), where the percentages are of those energies' mean size. Its outer atoms shift off their symmetric places, in patterns that lie within 0.02 eV a cell of one another. The film is taken to be this form of the crystal, though it may grow in another, or be amorphous.", "method": "Plane-wave PAW DFT in our DFT code. rev-vdW-DF2 made the structures and vibrations, from starts that learned potentials proposed, and r²SCAN+rVV10, optB88-vdW and RPBE are single points on those structures. optB88-vdW is close kin to rev-vdW-DF2, so their agreement shows little, and RPBE has no dispersion, so it binds large fragments too weakly. A star marks what is adsorbed. Each fragment is alone in its cell on a clean face, where a film that grows is crowded and rough. Energies are electronic, with no zero-point energy unless they say so. The slab is W24Si60, with its lowest 48 atoms held, in a cell of 1.24 nm² by 25 Å, with a dipole correction. Its k-mesh is 2×2 shifted for structures and 3×3 for energies, which are extrapolated from a Gaussian smearing of 0.2 eV. Each energy had a search for lower electronic states. rev-vdW-DF2's also tested for a magnet, and the other methods have spin only where it found one. Wavenumbers are with the slab held still, so by the reduced mass the stretch of a bond to one of its atoms is too low, by up to about half where that atom is much the lighter. Reactants and products are each at their lowest found, and apart, from runs that aren't among those timed here. Atoms count as bonded within 1.22 times the sum of their covalent radii plus 0.1 Å, and hollows of different stacking aren't told apart.", "search": "The learned potential PET-MAD began 18 scans and 40 guesses with the bonds half made, and refined the lowest, which it also tried at 24 other places. Another learned potential climbed from 32 copies of the lowest tops. DFT tried 4 of the lowest paths, and a lower one may exist. Moves between sites and conformers are taken to be faster than the step. One calculator jumped between all these structures, which is the likely cause of any warning on its trajectory's energy.", "known_errors": ["Against 15 barriers of small molecules on Ru, Rh, Ir and NiAl, derived from measurements (three are those of functionals that match molecular beams, one of them RPBE), the mean absolute error was 0.41 eV (46% of the mean size) in rev-vdW-DF2, 0.50 (55%) in r²SCAN+rVV10, 0.35 (39%) in optB88-vdW and 0.16 (18%) in RPBE. On average rev-vdW-DF2 put the 7 from the gas 0.56 eV (77%) too low, the 5 splittings on the surface 0.29 eV (31%) too low and the 3 recombinations 0.28 eV (22%) too high. In rev-vdW-DF2, 29 differences between them of over 0.2 eV (0.87 on average) were 58% off, and 86% had the right sign. So rev-vdW-DF2 missed our pass mark (0.2 eV and 25%, with differences under 50% off and 85% right in sign). RPBE met it. Trends between faces are barely tested. No measured case had a halogen, a precursor or a large ligand, or was on Mo or a silicide.", "A random 162 steps were searched again on PET-MAD alone, about three times as hard and from another seed. In rev-vdW-DF2 its top was over 0.1 eV lower (about 14% of a typical barrier) in 24, and that much higher in 11. Only 10 of the lower ones were converged saddles that lead to the products, and those were at most 0.5 eV lower.", "As a test of the program alone, VASP made r²SCAN+rVV10 single points on the same structures for 1099 steps of smaller fragments without spin. Its barriers differed from our DFT code's by a mean 0.004 eV (0.6% of their mean size), and by at most 0.03."], "outcome": "The top is a saddle that was converged on DFT's forces, with a negative curvature along its mode. DFT relaxations from its two sides gave the structures before and after it. Those could stop at 0.05 eV/Å, so either may be a shelf and no true minimum.", "top_above_the_reactants_eV": {"rev-vdW-DF2": 1.68, "r²SCAN+rVV10": 1.56, "optB88-vdW": 1.67, "RPBE": 1.69, "range": "0.13 eV, 8% of their mean size (0.12 eV without RPBE)"}, "reaction_energy_eV": {"rev-vdW-DF2": -0.52, "r²SCAN+rVV10": -0.66, "optB88-vdW": -0.52, "RPBE": -0.52, "range": "0.14 eV, 25% of their mean size (0.14 eV without RPBE)", "signs": "agree"}, "rates": {"about": "By transition-state theory, at kT/h over the highest in free energy of the top and the two sides, with no tunnelling, diffusion or count of equivalent paths. Where two fragments meet, a constant is per site, and is to be multiplied by both coverages. The adsorbate's atoms vibrate harmonically on a rigid slab, with imaginary modes and those under 50 cm⁻¹ raised to that, which understates the entropy of what is loosely bound.", "°C": [200, 300, 400], "forward": {"rev-vdW-DF2_zero_point_change_to_the_top_eV": -0.2, "rev-vdW-DF2_prefactor_over_the_top_at_300_°C_per_s": "5.7e+12", "log10_rate_constant_per_s": {"rev-vdW-DF2": [-3.1, -0.3, 1.8], "r²SCAN+rVV10": [-1.8, 0.8, 2.7], "optB88-vdW": [-3.0, -0.2, 1.8], "RPBE": [-3.1, -0.3, 1.7], "range": [1.3, 1.1, 1.0], "range_without_RPBE": [1.3, 1.1, 0.9]}}, "backward": {"rev-vdW-DF2_zero_point_change_to_the_top_eV": -0.1, "rev-vdW-DF2_prefactor_over_the_top_at_300_°C_per_s": "2.3e+13", "log10_rate_constant_per_s": {"rev-vdW-DF2": [-9.1, -5.1, -2.3], "r²SCAN+rVV10": [-9.4, -5.3, -2.5], "optB88-vdW": [-9.0, -5.0, -2.2], "RPBE": [-9.2, -5.1, -2.3], "range": [0.4, 0.3, 0.3], "range_without_RPBE": [0.4, 0.3, 0.3]}}}, "in_rev-vdW-DF2": {"apart": {"(CH3)3CN*": "N to 2 Si and 1 W", "CH3C(CH2)(CH3)N*": "C to 1 Si; N to 2 Si and 1 W", "H*": "H to 1 Si"}, "along_the_path": {"before": {"eV_against_the_top_on_the_structures_mesh": -1.7, "parting_C10–H12_Å": 1.1, "bonded": "N to 2 Si and 1 W"}, "top": {"eV_against_the_top_on_the_structures_mesh": 0.0, "parting_C10–H12_Å": 1.95, "bonded": "H to 1 Si; N to 2 Si and 1 W"}, "after": {"eV_against_the_top_on_the_structures_mesh": -1.45, "parting_C10–H12_Å": 2.68, "bonded": "C to 1 Si; H to 1 Si; N to 2 Si and 1 W"}}, "at_the_top": {"bonds_to_the_slab_Å": {"H12–Si(s)": [1.55], "N14–Si(s)": [1.82, 1.86], "N14–W(s)": [2.27]}, "own_bonds_Å": {"C1–C5": 1.55, "C5–C6": 1.53, "C5–C10": 1.49, "C5–N14": 1.53}, "bader_charge_e": -1.93, "bader_charges_e": {"C1": 0.01, "C5": 0.31, "C6": 0.01, "C10": -0.09, "N14": -1.75}, "work_function_eV": {"clean": 4.63, "with_it": 4.04}, "d_band_centre_of_the_bonded_atoms_when_clean_eV": -0.31, "moment_of_the_cell_μB": 0.93, "largest_move_of_a_slab_atom_Å": 0.43, "wavenumbers_cm-1": "758i 95 109 134 213 243 254 275 302 384 394 421 486 532 639 673 731 773 841 899 910 965 996 1096 1158 1211 1338 1353 1393 1416 1424 1435 1443 1698 2919 2926 2989 2994 3017 3020 3025 3126", "structure_Å": "C1 0.00 0.00 2.73; H2 0.74 -0.72 2.35; H3 -0.12 -0.15 3.81; H4 0.39 1.02 2.56; C5 -1.36 -0.18 2.01; C6 -2.37 0.81 2.60; H7 -3.33 0.78 2.07; H8 -2.55 0.56 3.66; H9 -1.99 1.85 2.57; C10 -1.85 -1.58 2.19; H11 -1.42 -2.38 1.59; H12 -3.70 -1.57 1.59; H13 -2.20 -1.85 3.19; N14 -1.12 0.14 0.53; Si(s) -4.06 -1.52 0.08; W(s) -2.56 0.09 -1.22; Si(s) 0.03 -0.81 -0.49; Si(s) -1.04 1.92 0.00"}}, "run_times": ["a search for a fragment's poses with the learned potential PET-MAD (98 atoms): 665 s on 16 vCPUs (AMD EPYC).", "a search for a step's saddles with the learned potential PET-MAD (98 atoms): 1,845 s on 16 vCPUs (AMD EPYC).", "rev-vdW-DF2 search for a saddle and its ends in our DFT code, with the learned potential PET-MAD choosing the steps, 3 runs (98 atoms): 736 to 1,484 s each on 16 vCPUs (AMD EPYC, Intel Xeon).", "rev-vdW-DF2 relaxation of a slab in our DFT code (84 atoms): 26 s on 16 vCPUs (AMD EPYC).", "rev-vdW-DF2 single point on a slab in our DFT code, with a search for lower electronic states, 4 runs (84 to 98 atoms): 16 to 837 s each on 16 vCPUs (AMD EPYC, Intel Xeon).", "r²SCAN+rVV10 single point on a slab in our DFT code, with a search for lower electronic states, 3 runs (84 to 98 atoms): 82 to 332 s each on 16 vCPUs (AMD EPYC).", "optB88-vdW single point on a slab in our DFT code, with a search for lower electronic states, 3 runs (84 to 98 atoms): 29 to 218 s each on 16 vCPUs (AMD EPYC).", "RPBE single point on a slab in our DFT code, with a search for lower electronic states, 3 runs (84 to 98 atoms): 19 to 385 s each on 16 vCPUs (AMD EPYC, Intel Xeon).", "searches for saddles and their ends with a learned potential, and not DFT (98 atoms): 23 s on one shared H100.", "rev-vdW-DF2 force constants of an adsorbate by finite differences in our DFT code, 6 runs (98 atoms): 467 to 1,013 s each on 16 vCPUs (AMD EPYC, Intel Xeon)."]}